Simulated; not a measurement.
{"formula": "Ta2B0.75Co0.25", "space_group": "I4/mcm", "property": "random alloy", "of": {"alloy": "Ta2B1-xCox", "x": 0.25}, "method": {"name": "r²SCAN on a special quasirandom cell of 60 atoms, at 0 K and without the entropy of mixing", "program": "The DFT code, and icet 4.0 for the arrangement", "known_error": "We have no test on such alloys, and in our tests on eight alloys of two metals, the mixing energy missed the measured or fitted one by 17 meV per atom on average, and by 48 in Cu–Au."}, "notes": ["Neither end member was found to have moments, and the cell was calculated without spin.", "The distances are means over each shared site's 10 nearest atoms.", "r²SCAN puts the magnetic metals Cr, Fe and Co too low in energy beside many of their compounds, so one that has been made can seem unstable, most of all where that element is among its competing phases. In our tests, the formation energies of CoSb, Co₂P, Zr₂Co, HfCo₂, FeGe, FeSi and Cr₃Si lay about 0.1 to 0.2 eV per atom above measured ones, but those of Pt's alloys with Cr or Fe (CrPt₃, FePt, FePt₃ and Fe₃Pt) lay about as far below."], "values": {"mixing_energy_meV_per_atom": 36.4, "interaction_parameter_eV_per_shared_site": 0.583, "formation_energy_eV_per_atom": -0.449, "density_g_per_cm3": 15.15, "volume_Å3_per_atom": 14.06, "volume_above_vegards_law_percent": 0.5, "mean_nearest_neighbour_distances_Å": {"Ta–B": 2.5, "Ta–Co": 2.56, "B–B": 2.55, "B–Co": 2.29, "Co–Co": 2.4}}, "structure": {"cell": {"a": 5.876, "c": 4.885}, "sites": [["Ta", "8h", 0.1648, 0.6648, 0], [{"B": 0.75, "Co": 0.25}, "4a", 0, 0, 0.25]], "relaxed_in": "r²SCAN", "starting_structure": "one between the relaxed Ta2B and Ta2Co, both begun in the structure of Ta2B, which is a measured one from the Crystallography Open Database"}, "ground_state": {"method": "r²SCAN", "program": "dft", "energy_above_hull_meV_per_atom": 61}, "notes_on_the_results": {"notes": ["By a learned potential, Ta2B would distort in this structure and gain 28 meV per atom. Its energy and volume leave that out, while the alloy's cell was free to distort, so the mixing energy may be too low, and the departure from Vegard's law may be the distortion's.", "Among measured and predicted phases the hull is of Ta3B2 (P4/mbm), Ta2Co (I4/mcm) and Ta (P-42_1m), and lies 25 meV per atom below the end members in this structure, from which the mixing energy is taken.", "The mixing energy takes the end members on the cell's own k-points, and would be 36.4 meV per atom with them on their usual meshes. In our tests on small cells of metals, the k-points left errors of up to 4 meV per atom in the mixing energy.", "The structure is the supercell's average, in Ta2B's symmetry, and the atoms lie up to 0.22 Å from its sites. A learned potential took the relaxation's first steps, and DFT finished it.", "The formation energy is relative to bcc Ta, α-rhombohedral B and ferromagnetic fcc Co (lower in r²SCAN than its usual form)."]}, "run_times": {"this_property": ["r²SCAN single point, 5 runs (6 atoms): from 9 s (5×5×5 k-mesh, spin-polarised) to 26 s (1,008 k-points) on 4 vCPUs, summing to 90 s.", "r²SCAN relaxation, 2 runs (6 atoms): 5 s (8×8×8 k-mesh, 5 steps) and 10 s (1,008 k-points, 4 steps) on 16 vCPUs (Intel Xeon).", "r²SCAN single point with band energies (6 atoms, 8×8×8 k-mesh, bands at 248 k-points): 7 s on 16 vCPUs (Intel Xeon).", "r²SCAN single point with density of states (6 atoms, 6×6×6 k-mesh, 12×12×12 k-mesh for the density of states): 18 s on 4 vCPUs (Intel Xeon).", "r²SCAN+SOC single point with density of states (6 atoms, 6×6×6 k-mesh, 12×12×12 k-mesh for the density of states): 19 s on 16 vCPUs (Intel Xeon).", "The learned potential PET-OMat, first guess at the structure, which DFT may not use (6 atoms): 6 s on 4 vCPUs (Intel Xeon).", "r²SCAN single point, 12 runs: from 6 s (6 atoms, 7×7×7 k-mesh, light settings) to 28 s (12 atoms, 180 k-points, spin-polarised, light settings) on 4 vCPUs, summing to 2.6 min.", "r²SCAN single point, 4 runs: from 17 s (6 atoms, 1,200 k-points) to 3.8 min (60 atoms, 120 k-points) on 16 vCPUs, summing to 4.9 min.", "r²SCAN relaxation, 3 runs (6 atoms): from 7 s (192 k-points, 2 steps) to 14 s (8×8×8 k-mesh, 5 steps) on 4 vCPUs (Intel Xeon), summing to 30 s.", "r²SCAN relaxation (60 atoms, 48 k-points, 6 steps): 4.1 min on 16 vCPUs (Intel Xeon).", "r²SCAN single point with band energies (6 atoms, 8×8×8 k-mesh, bands at 216 k-points): 11 s on 4 vCPUs (AMD EPYC).", "The learned potential PET-MAD, relaxations of the shaken end members, with the choice of their supercell (60 atoms): 40 s on 4 vCPUs (AMD EPYC).", "icet and the learned potential PET-MAD, search for a special quasirandom structure, and its relaxation to start DFT from (60 atoms): 53 s on 4 vCPUs (AMD EPYC).", "Together these used 3.0 vCPU-hours.", "Of these, the runs added for a random alloy's supercell (methods run: r²SCAN, a learned potential) used 2.9 vCPU-hours.", "A calculation may also rest on runs that weren't added for it.", "Its runs, timed or not, include those on its pure end members."]}}